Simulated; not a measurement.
{"formula": "Tl4SeCl2", "space_group": "I-42d", "property": "Bader charges", "method": {"name": "r²SCAN+rVV10, with Bader's analysis of the density", "program": "our DFT code", "known_error": "In our tests on over 100 crystals, our DFT code's and VASP's mean charges of an element differed by 0.01 e in the median, and by about 0.3 e at most, in perchlorates, where our DFT code's match a calculation with all the electrons."}, "notes": ["A Bader charge is not an oxidation state: in a salt it's usually smaller, and in an alloy it also counts how the atoms share the space.", "Our own script averages the atoms' charges, and gives any maximum of the density on a bond between two like atoms of a non-metal or metalloid to those atoms.", "The values leave out spin–orbit coupling.", "The remaining notes are on the crystal's structure and ground state.", "Without spin–orbit coupling, the gap in r²SCAN+rVV10 of a halide of Tl or Pb is typically about 10% too narrow.", "With spin–orbit coupling a gap in r²SCAN+rVV10 is usually too narrow, so it needn't be nearer the real one than the gap without."], "structure": {"cell": {"a": 9.33, "c": 9.664}, "sites": [["Tl", "16e", 0.069, 0.1803, 0.3022], ["Se", "4a", 0, 0, 0], ["Cl", "8d", 0.3572, 0.25, 0.125]], "relaxed_in": "r²SCAN+rVV10", "starting_structure": "a calculated one from the Alexandria database"}, "values": {"mean_charges_e": {"Tl": 0.6, "Se": -0.94, "Cl": -0.73}, "mean_basin_volumes_Å3": {"Tl": 29.9, "Se": 33.5, "Cl": 28.6}}, "ground_state": {"method": "r²SCAN+rVV10", "program": "our DFT code", "energy_above_hull_meV_per_atom": 34, "magnetic_order": "none"}, "run_times": {"this_property": ["Our DFT code, r²SCAN+rVV10 single point with Bader charges (14 atoms, 5×5×5 k-mesh): 57 s on 4 vCPUs (Intel Xeon)."]}}